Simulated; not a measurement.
{"formula": "NaTlBeCl4", "space_group": "P2_1/m", "property": "orbital make-up of the electronic states", "method": {"name": "r²SCAN+rVV10, with Löwdin's projections of the states", "program": "our DFT code", "known_error": "In our tests on 61 crystals, our DFT code and VASP agreed within 0.05 eV on a centre and 1 point on a share nine times in ten, but another choice of orbitals often changes a share by 10 to 60% of itself, and typically moves a centre by 0.1 eV, or by 0.3 for an early metal's d and 0.7 for a metal's p."}, "notes": ["Our DFT code projects the states on free atoms' orbitals, made orthogonal by Löwdin's method, and our own script averages over energy, so counts and shares are approximate.", "A shell's centre is the mean energy of the middle 80% of its filled states, over all its element's atoms, and its marks are the means around their 10% and 90% points. Its count includes its share of the bonds, so a formally empty shell has one too.", "Energies are from the valence-band top, and states are counted down to −17 eV. A shell may have gaps between its marks, so its centre is a mean and needn't be a level. Weight in a distant band can pull a mark far out, and the centre too.", "The shares of the highest filled and the lowest empty state are means over any states that are degenerate with them. Those within 0.3 eV can differ, since a flatter band nearby can outweigh that state.", "The rest of the states lies in shells that aren't named, such as most elements' outer s, or in no orbital, as between the atoms. Most metals' empty p shells aren't projected on, so their neighbours' counts and shares take in part of that weight.", "These states are calculated without spin–orbit coupling, which would split Tl 6p.", "The remaining notes are on the crystal's structure and ground state.", "Without spin–orbit coupling, the gap in r²SCAN+rVV10 of a halide of Tl or Pb is typically about 10% too narrow.", "With spin–orbit coupling a gap in r²SCAN+rVV10 is usually too narrow, so it needn't be nearer the real one than the gap without."], "structure": {"cell": {"a": 6.234, "b": 6.651, "c": 8.513, "beta": 109.52}, "sites": [["Na", "2e", 0.2226, 0.25, 0.0484], ["Tl", "2e", 0.2766, 0.25, 0.5754], ["Be", "2e", 0.7968, 0.25, 0.187], ["Cl", "2e", 0.5958, 0.25, 0.9466], ["Cl", "2e", 0.6131, 0.25, 0.3438], ["Cl", "4f", -0.0047, 0.5062, 0.7693]], "relaxed_in": "r²SCAN+rVV10", "starting_structure": "a calculated one from the Alexandria database"}, "values": {"filled_shells": {"Tl 6s": {"electrons_per_atom": 1.9, "centre_eV": -2.65, "lower_mark_eV": -4.4, "upper_mark_eV": -0.3}, "Tl 6p": {"electrons_per_atom": 0.7, "centre_eV": null, "lower_mark_eV": null, "upper_mark_eV": -1.1}, "Cl 3p": {"electrons_per_atom": 5.5, "centre_eV": -1.71, "lower_mark_eV": -3.6, "upper_mark_eV": -0.6}}, "shares_within_0.3_eV_of_the_valence_band_top_percent": {"Cl 3p": 69, "Tl 6s": 29, "Tl 6p": 1, "the rest": 2}, "shares_within_0.3_eV_of_the_conduction_band_bottom_percent": {"Tl 6p": 77, "Cl 3p": 6, "the rest": 17}, "shares_of_the_highest_filled_state_percent": {"Cl 3p": 69, "Tl 6s": 29, "the rest": 2}, "shares_of_the_lowest_empty_state_percent": {"Tl 6p": 78, "Cl 3p": 3, "the rest": 20}}, "ground_state": {"method": "r²SCAN+rVV10", "program": "our DFT code", "energy_above_hull_meV_per_atom": 7, "magnetic_order": "none"}, "notes_on_the_results": {"notes": ["Part of Tl 6p lies far down, among the s bands, which pull its lower mark down to −14.2 eV, and can pull its centre too, which comes out at −4.30 eV, so neither is given as a value."]}, "run_times": {"this_property": ["Our DFT code, r²SCAN+rVV10 single point with density of states (14 atoms, 60 k-points, 630-point k-mesh for the density of states): 26 s on 16 vCPUs (Intel Xeon)."]}}